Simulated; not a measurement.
{"formula": "YCuAl2", "space_group": "Cmcm", "property": "optical response and colour of a metal", "method": {"name": "r²SCAN", "program": "dft", "known_error": "In our tests on 21 metals, its reflectance near 633 nm missed the measured one by 4 percentage points in the median, but by 19 to 28 in copper, TiN and AuAl₂, and in an earlier test by 38 in VN."}, "notes": ["The spectrum is that of independent particles, without local fields or spin–orbit coupling. The free electrons' damping isn't calculated, but taken as 0.1 eV. The transitions between bands are smeared by 0.1 eV, and their lifetimes, which would smooth peaks and dips, are left out.", "A reflectance is a flat surface's at normal incidence, and the colour is that of its mirror reflection in daylight. They and ε are means over polarisations. The film is free-standing and has that mean ε, and the sunlight is AM1.5G. The sphere is far smaller than the wavelength, and a value for a range is a mean over photon energy. The dip is the lowest clear local minimum from 390 to 750 nm, and its place is only rough.", "r²SCAN puts the filled d bands of Cu too high, so any transitions from them begin too low, in a true metal by some tenths of an eV.", "The lowest plasmon is taken as the first energy at which ε₁ rises through zero with an ε₂ under 2, or under 5 if that zero is sharp. The strongest peak of energy loss can lie far higher. Over 8 eV ε₁ often grazes zero, so the plasmon can be many eV wide, and another zero could have counted. Its energy hasn't been tested against measurement."], "caution": "The crystal's structure or ground state is in some doubt; see the notes after the results.", "values": {"unscreened_plasma_energy_of_free_electrons_eV": 5.29, "least_unscreened_plasma_energy_over_polarisations_eV": 4.41, "polarisation_of_plasmon_and_onset": "along a", "lowest_plasmon_eV": 14.05, "interband_onset_eV": null, "reflectance_percent": {"450 nm": 43, "550 nm": 43, "633 nm": 44, "650 nm": 45}, "permittivity_at_633_nm": {"ε1": -0.38, "ε2": 11}, "dip_in_reflectance": {"wavelength_nm": 600, "reflectance_percent": 42}, "interband_ε2": {"0.5 eV": 64, "0.75 eV": 35, "1 eV": 20, "1.25 eV": 14, "1.5 eV": 12, "2 eV": 10, "3 eV": 13, "5 eV": 7.4}, "plasmonic_quality_−ε1/ε2_at_633_nm": 0.04, "colour_CIELAB": {"L*": 72, "a*": 0, "b*": 0, "C*": 0}, "sunlight_absorbed_by_an_opaque_piece_percent": 40, "daylight_through_a_10_nm_film_percent": 37, "width_of_hyperbolic_range_eV": 0.0, "absorption_of_a_small_sphere_in_water_um2_per_um3": {"400 to 700 nm": 19, "700 to 1350 nm": 8.0}, "mean_interband_ε2_from_800_to_2500_nm": 26}, "structure": {"cell": {"a": 4.035, "b": 17.857, "c": 4.197}, "sites": [["Y", "4c", 0, 0.1086, 0.25], ["Cu", "4c", 0, 0.3277, 0.25], ["Al", "4c", 0, 0.461, 0.25], ["Al", "4c", 0, 0.7493, 0.25]], "relaxed_in": "r²SCAN", "starting_structure": "a calculated one from the Alexandria database"}, "ground_state": {"method": "r²SCAN", "program": "dft", "energy_above_hull_meV_per_atom": 27, "magnetic_order": "none"}, "notes_on_the_results": {"notes": ["The free electrons' plasma energy is 5.29 eV (6.0 along a, 4.4 along b and 5.4 along c). The plasmon is given for light polarised along a, where the crystal conducts best. That polarisation's ε₁ first rises through zero at 2.51 eV, but with an ε₂ of 10 that is too damped to count as a plasmon. The lowest zero that is sharp, or has little loss, is the plasmon at 14.05 eV.", "Up to 8 eV, the mean ε₂ of the transitions between bands has a local peak of 14 at 3.8 eV. For light polarised along a, the ε₂ of the transitions between bands is already over 1 at 0.3 eV, the lowest energy that is looked at, so no onset is given. A clear window, in which it stays under 1 just above the plasmon, is looked for only where the plasmon lies under 5 eV.", "At 633 nm, by axis, ε is −1.8 + 10i along a, 0.95 + 8.3i along b and −0.34 + 13i along c. Depending on the polarisation, it reflects 46% along a, 37% along b and 48% along c, a contrast of 11 points.", "Between 0.5 and 5 eV, a small sphere of it in water absorbs with its most prominent peak at 1.82 eV, where its cross-section for each volume is 20 μm² per μm³ and ε is −4.1 + 8.7i for the polarisation that absorbs most. By 5 eV that cross-section has risen further, to 70. The sphere's plasmon needs ε₁ near −3.5 and a small ε₂.", "From 1.91 eV to 2.50 eV, ε₁ is negative for one polarisation and positive for another, and that is the widest of several such stretches. But to count as hyperbolic it has to be larger in size than ε₂ in both, and no such range is 0.05 eV wide. Within that stretch it comes nearest at 1.98 eV, where ε is −1.6 + 10i along a, 1.4 + 8.3i along b and −0.38 + 13i along c.", "The remaining notes are on the crystal's structure and ground state.", "Another structure of this formula, one from Alexandria in space group R-3m, lies 8 meV per atom below the crystal."]}, "run_times": {"this_property": ["r²SCAN single point with independent-particle optics (8 atoms, 432 k-points, 93 bands, k·p interpolation between the k-points): 76 s on 4 vCPUs (AMD EPYC)."]}}